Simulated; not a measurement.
{"formula": "Sr3ScRhO6", "space_group": "R-3c", "property": "Seebeck coefficient against doping and temperature", "of": {"carriers": "electrons"}, "method": {"name": "Boltzmann equation at a constant relaxation time, on HSE06's bands with spin–orbit coupling, as our own script fitted them to its levels and r²SCAN's", "program": "The DFT code and BoltzTraP2 26.3.1"}, "notes": ["BoltzTraP2 interpolated the bands from 71 k-points that symmetry leaves distinct, and misses further points near the edges by about 2 meV.", "Each mass is that of one parabolic band with as many electrons and the same conductivity or Seebeck coefficient.", "The values without an axis are for grains of all orientations side by side.", "While one sign of carrier conducts, the coefficient depends on how the relaxation time changes with energy, and not on its length. The second set of values has scattering in proportion to the density of states, which in doped crystals missed measurements by more, nearly always falling short, and sometimes had the wrong sign.", "Doping only moves the Fermi level in the static crystal's bands, which is crude at 10²¹ per cm³. Phonon drag and polarons are left out, and whether the crystal can be so doped or so heated isn't calculated.", "The remaining notes are on the crystal's structure and ground state.", "In our tests on compounds of Rh, Ir, Pd, Pt or Au with oxygen or a halogen, the gap in r²SCAN was typically 30 to 50% narrower than HSE06's, which may itself be too wide."], "caution": "Some of these results are doubtful; see the notes after them.", "values": {"net_doping_per_cm3": [1e+18, 1e+19, 1e+20, 1e+21], "seebeck_coefficient_microvolt_per_K": {"300 K": [-751, -553, -355, -167], "600 K": [-831, -633, -435, -240], "900 K": [-863, -665, -466, -268]}, "seebeck_coefficient_with_scattering_by_density_of_states_microvolt_per_K": {"300 K": [-705, -506, -310, -124], "600 K": [-805, -607, -410, -218], "900 K": [-857, -659, -461, -266]}, "seebeck_coefficient_by_axis_microvolt_per_K": {"a": {"300 K": [-757, -559, -361, -172], "600 K": [-830, -631, -433, -237], "900 K": [-859, -661, -462, -264]}, "c": {"300 K": [-744, -546, -349, -162], "600 K": [-833, -634, -436, -242], "900 K": [-867, -668, -470, -272]}}, "conductivity_over_relaxation_time_1e18_per_ohm_m_s": {"300 K": [0.0064, 0.064, 0.63, 5.4], "600 K": [0.004, 0.04, 0.39, 3.7], "900 K": [0.0031, 0.031, 0.31, 2.9]}, "conductivity_over_relaxation_time_by_axis_1e18_per_ohm_m_s": {"a": {"300 K": [0.005, 0.049, 0.49, 4.3], "600 K": [0.0031, 0.031, 0.31, 2.9], "900 K": [0.0024, 0.024, 0.24, 2.3]}, "c": {"300 K": [0.0094, 0.094, 0.92, 7.6], "600 K": [0.0057, 0.057, 0.56, 5.2], "900 K": [0.0045, 0.045, 0.45, 4.3]}}, "fermi_level_above_the_conduction_band_bottom_eV": {"300 K": [-0.17, -0.12, -0.06, 0.01], "600 K": [-0.41, -0.29, -0.17, -0.04], "900 K": [-0.65, -0.47, -0.29, -0.11]}, "conductivity_mass_in_electron_masses": {"300 K": [4.4, 4.4, 4.5, 5.2], "600 K": [7.1, 7.1, 7.2, 7.7], "900 K": [9.2, 9.2, 9.2, 9.6]}, "seebeck_mass_in_electron_masses": {"300 K": [7.3, 7.3, 7.3, 7.2], "600 K": [6.8, 6.8, 6.8, 6.7], "900 K": [5.8, 5.8, 5.8, 5.7]}, "highest_power_factor_over_relaxation_time_1e10_W_per_m_K2_s": {"300 K": 15, "600 K": 21, "900 K": 21}, "doping_at_that_power_factor_per_cm3": {"300 K": 9e+20, "600 K": 1e+21, "900 K": 1e+21}, "seebeck_coefficient_at_that_power_factor_microvolt_per_K": {"300 K": -179, "600 K": -240, "900 K": -268}, "gap_of_these_bands_eV": 4.21}, "structure": {"cell": {"a": 9.681, "c": 11.036}, "sites": [["Sr", "18e", 0.3695, 0, 0.25], ["Sc", "6a", 0, 0, 0.25], ["Rh", "6b", 0, 0, 0], ["O", "36f", 0.0206, 0.1733, 0.381]], "relaxed_in": "r²SCAN", "starting_structure": "a calculated one from the Materials Project"}, "ground_state": {"method": "r²SCAN", "program": "dft", "energy_above_hull_meV_per_atom": 0, "magnetic_order": "none"}, "notes_on_the_results": {"notes": ["The bands are r²SCAN's, corrected by a fit to HSE06's own levels at 36 k-points. Near the edges the fit misses a point that is left out of it by about 4 meV, on average.", "The bands have a gap of 4.21 eV, against a gap of 2.75 eV in r²SCAN with spin–orbit coupling.", "Within 0.3 eV of their bottom, the conduction bands have minima at a point near k = (0.42, 0, 0.17) (one valley) and at a point near k = (0, 0, 0.3) (2 valleys, 0.16 eV higher). Here k is in the reciprocal axes of the conventional cell. Valleys with a barrier of under 15 meV between them count as one.", "The highest power factor is sought among the dopings of 10¹⁷ to 10²¹ per cm³ that give the coefficient the carriers' own sign, and leave the Fermi level within 0.5 eV of the gap. At 600 and 900 K it is still rising at one of those limits."], "on_the_method": {"known_error": "In our only tests with gaps over 1 eV in r²SCAN, on three oxides and TiCoSb, whose gaps reach 2.2 eV, it fell short of all 14 measured coefficients, typically by a third."}}, "run_times": {"this_property": ["r²SCAN+SOC single point with band energies, 4 runs (22 atoms, 32 k-points): from 16 s (bands at 7 k-points) to 60 s (bands at 73 k-points) on 16 vCPUs (AMD EPYC), summing to 2.0 min.", "Gaussian-process model of a hybrid's correction to the bands, 3 runs: 1 to 2 s each on 4 vCPUs (AMD EPYC), summing to 4 s.", "HSE06+SOC single point with band energies, 5 runs (22 atoms, 3×3×3 k-mesh, bands at 6 k-points, light settings): 1.8 to 2.6 min each on 32 vCPUs (AMD EPYC), summing to 10 min.", "BoltzTraP2, band interpolation and Boltzmann transport (22 atoms, 14 bands, 71 irreducible k-points): 5 s on 4 vCPUs (AMD EPYC).", "BoltzTraP2, band interpolation and search for valleys (22 atoms, 14 bands, 71 irreducible k-points): 3 s on 4 vCPUs (AMD EPYC).", "Together these used 6.0 vCPU-hours."]}}